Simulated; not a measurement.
{"formula": "NaGdSe2", "space_group": "R-3m", "property": "infrared spectrum", "method": {"name": "r²SCAN+rVV10, from the harmonic vibrations at Γ and the Born charges, with those charges from Berry phases, and with the electronic permittivity in HSE06", "program": "dft", "known_error": "In our tests of r²SCAN on 200 measured infrared and Raman lines of 41 crystals, half of the frequencies were within 1.6% and nine in ten within 7%, soft ones worst, but no intensity was compared with a measurement; none of those tests was on a magnet."}, "notes": ["In our tests HSE06's electronic permittivity was 5% below the measured one in MnO, and 7 to 25% below PBEsol+U's in four oxides.", "By symmetry, the optical modes are A1g + Eg, seen in Raman spectra alone; and 2A2u + 2Eu, seen in infrared spectra alone.", "Only a few kinds of bond are examined in naming a mode's motion, so it may also stretch others.", "The magnetic order has less symmetry than the atoms, and the modes are averaged over its domains, so any splitting that it causes is left out.", "The lines are at their harmonic, transverse frequencies. Stability away from Γ wasn't calculated. Intensities are areas, averaged over directions and for a mole of the formula as it's written. A relative one has the largest as 100, and is null where symmetry forbids the line. Brackets give the direction of the field that is absorbed. Only the main shares of the kinetic energy are given.", "The remaining notes are on the crystal's structure and ground state.", "The gap in r²SCAN+rVV10 is typically 20 to 30% too narrow, by our tests.", "r²SCAN+rVV10 can choose the wrong magnetic order, or give one to a crystal that really has none."], "structure": {"cell": {"a": 4.155, "c": 20.582}, "sites": [["Na", "3a", 0, 0, 0], ["Gd", "3b", 0, 0, 0.5], ["Se", "6c", 0, 0, 0.2451]], "relaxed_in": "r²SCAN+rVV10", "starting_structure": "a calculated one from the Materials Project"}, "values": {"infrared_active_lines": 4, "strongest_line_cm-1": 146, "its_intensity_km_per_mol": 537, "total_intensity_km_per_mol": 906, "highest_polar_longitudinal_frequency_cm-1": 221, "lines": [{"frequency_cm-1": 113, "symmetry": "Eu (⊥ c)", "relative_intensity": 28, "raman_active": false, "kinetic_energy": "Gd 44%, Na 37%, Se 19%", "motion": "stretches Gd–Se"}, {"frequency_cm-1": 131, "symmetry": "Eg", "relative_intensity": null, "raman_active": true, "kinetic_energy": "Se 100%"}, {"frequency_cm-1": 146, "symmetry": "Eu (⊥ c)", "relative_intensity": 100, "raman_active": false, "kinetic_energy": "Na 56%, Se 35%", "motion": "stretches Na–Se"}, {"frequency_cm-1": 159, "symmetry": "A2u (∥ c)", "relative_intensity": 41, "raman_active": false, "kinetic_energy": "Na 46%, Se 40%", "motion": "stretches Na–Se"}, {"frequency_cm-1": 164, "symmetry": "A1g", "relative_intensity": null, "raman_active": true, "kinetic_energy": "Se 100%"}, {"frequency_cm-1": 189, "symmetry": "A2u (∥ c)", "relative_intensity": 0, "raman_active": false, "kinetic_energy": "Na 47%, Gd 40%"}]}, "ground_state": {"method": "r²SCAN+rVV10", "program": "dft", "energy_above_hull_meV_per_atom": 0, "magnetic_order": "antiferromagnetic"}, "notes_on_the_results": {"notes": ["The Born charges, as means over directions and each element's atoms, are 1.26 for Na, 3.54 for Gd and −2.40 for Se. A line's dipole needn't follow from the mean Born charges, since their principal values run from 1.08 to 1.64 for Na, from 1.99 to 4.31 for Gd and from −2.69 to −1.81 for Se."]}, "run_times": {"this_property": ["r²SCAN+rVV10 finite-difference Γ-point phonons with their ground state (8 atoms, 80 k-points, spin-polarised): 98 s on 16 vCPUs (Intel Xeon).", "r²SCAN+rVV10 single point with Berry-phase polarisation, 5 runs (8 atoms, 112 k-points, spin-polarised): 19 to 41 s each on 4 vCPUs (Intel Xeon), summing to 3.0 min.", "r²SCAN+rVV10 single point with Berry-phase polarisation, 4 runs (8 atoms, 112 k-points, spin-polarised): 10 to 20 s each on 16 vCPUs, summing to 53 s.", "HSE06 single point (8 atoms, 24 k-points, spin-polarised): 19 s on 16 vCPUs (AMD EPYC).", "HSE06 DFPT permittivity and Born charges with their ground state (8 atoms, 24 k-points, 256-point k-mesh for the field's response in a reduced basis, 384-point k-mesh for the sum of the electric susceptibility, 12-point k-mesh for the exact exchange in that response, spin-polarised): 38 min on 32 vCPUs (Intel Xeon).", "Together these used 21 vCPU-hours."]}}